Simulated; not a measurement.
{"formula": "CeNiBr6", "space_group": "P-31m", "property": "magnetic ground state among collinear orders", "method": {"name": "r²SCAN+U+rVV10 (U = 2.4 eV on Ni)", "program": "dft", "known_error": "On oxides and halides with a U in our tests, it told rightly whether a magnet has a net moment or is an antiferromagnet in 158 of 184, missed measured ordered moments by 0.3 μB on average, and gave an order to 10 of 11 that really have none."}, "notes": ["The moments are spins alone, and a site's is that within a sphere whose radius is about 0.4 of its atom's shortest bond.", "r²SCAN leaves the 4f electron of trivalent Ce at the Fermi level, which can make an insulator a metal. A partly filled 4f shell has several states in r²SCAN, and a calculation can end in one that is up to 0.1 eV per atom above the lowest.", "In our tests on five chlorides and bromides, the gap in r²SCAN with a U was up to 1.5 eV too narrow."], "caution": "Some of these results are doubtful; see the notes after them.", "structure": {"cell": {"a": 6.616, "c": 6.618}, "sites": [["Ce", "1a", 0, 0, 0], ["Ni", "1b", 0, 0, 0.5], ["Br", "6k", 0.318, 0, 0.2746]], "relaxed_in": "r²SCAN+U+rVV10 (U = 2.4 eV on Ni)", "starting_structure": "a calculated one from the Alexandria database"}, "values": {"magnetic_order": "antiferromagnetic", "kind_of_order_is_decided_in_this_method": true, "net_moment_μB_per_formula_unit": 0.0, "site_moments_μB": {"Ni": [1.62, -1.62], "Br": [0.04, -0.04]}, "list_of_orders": [{"order": "the ground state's order (spins opposed in half of the Ni–Ni pairs at 6.62 Å)", "energy_meV_per_magnetic_atom": -0.6}, {"order": "spins opposed in 1/4 of the Ni–Ni pairs at 6.62 Å", "energy_meV_per_magnetic_atom": -0.6}, {"order": "parallel spins", "energy_meV_per_magnetic_atom": 0}, {"order": "spins opposed in 3/4 of the Ni–Ni pairs at 6.62 Å", "energy_meV_per_magnetic_atom": 0.2}]}, "ground_state": {"method": "r²SCAN+U+rVV10", "program": "dft", "energy_above_hull_meV_per_atom": 60}, "notes_on_the_results": {"notes": ["By their coarse meshes of k-points, the list's energies can be several meV off.", "The lowest orders that were compared lie within 1 meV per magnetic atom of each other, so in this method the crystal would order only below about 10 K, if at all, unless other pairs of spins couple more strongly.", "Spins are opposed in half of the Ni–Ni pairs at 6.62 Å and in 2/3 at 9.36 Å. The spins form alternating (100) layers, 5.7 Å apart. With its spins parallel, the net moment is 2.00 μB per formula unit, which counts the spin outside the spheres too.", "This is the lowest state found from nine collinear starts. The list's distances and energies, per Ni, are from rougher runs with fewer k-points, on the structure relaxed from parallel spins. With the full k-points, and relaxed only where that promised a gain, this state lies 0.6 meV per Ni below parallel spins. Relaxing this order promised next to no gain, so its structure is the one to which the parallel start relaxed. The list leaves out the state without moments, which lies at +1884.", "Its Ce comes out tetravalent, with no moment, which is doubtful in a compound without N, O, F or Cl: in our tests Ce was trivalent in all 30 such compounds that had a gap and a measured structure, though most of their formulas ask for that. So the real crystal, if it exists, may have moments on Ce, and then a narrower gap or none, whatever the method's usual error."]}}